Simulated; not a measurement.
{"formula": "Sc3AlSi2", "space_group": "Immm", "property": "electric field gradients and quadrupole couplings", "method": {"name": "r²SCAN", "program": "dft", "known_error": "In our tests on 74 crystals, 83 quadrupole couplings of various elements lay typically 10% from the measured ones, and within 25% four times in five, though small ones can be far off."}, "notes": ["The gradients are for atoms at rest. Vzz is the tensor's principal value of largest size. A coupling is the size of eQVzz/h, for the isotope's tabulated quadrupole moment Q (Stone, IAEA, INDC(NDS)-0833, 2021). A site's number counts its element's sites in the structure's order."], "caution": "Some of these results are doubtful; see the notes after them.", "structure": {"cell": {"a": 3.869, "b": 4.073, "c": 14.287}, "sites": [["Sc", "2a", 0, 0, 0], ["Sc", "4j", 0.5, 0, 0.1743], ["Al", "2c", 0.5, 0.5, 0], ["Si", "4j", 0.5, 0, 0.3674]], "relaxed_in": "r²SCAN", "starting_structure": "a calculated one from the Alexandria database"}, "values": {"sites": {"Sc1": {"Vzz_1e21_V_per_m2": -0.26, "asymmetry": 0.17, "isotope": "45Sc", "quadrupole_coupling_size_MHz": 1.4, "highest_NQR_line_MHz": 0.299}, "Sc2": {"Vzz_1e21_V_per_m2": -0.39, "asymmetry": 0.86, "isotope": "45Sc", "quadrupole_coupling_size_MHz": 2.1, "highest_NQR_line_MHz": 0.413}, "Al": {"Vzz_1e21_V_per_m2": -2.53, "asymmetry": 0.54, "Vzz_axis": "along b", "isotope": "27Al", "quadrupole_coupling_size_MHz": 8.98, "highest_NQR_line_MHz": 2.56}, "Si": {"Vzz_1e21_V_per_m2": 2.03, "asymmetry": 0.87}}}, "ground_state": {"method": "r²SCAN", "program": "dft", "energy_above_hull_meV_per_atom": 40, "magnetic_order": "none"}, "notes_on_the_results": {"notes": ["By Löwdin's projections, Al's p orbital along the axis of Vzz holds 1.01 electrons, and the two across it 0.71 each on average. These counts move charge from anions to cations, so they compare only between sites with like neighbours, and to about 0.03 electron. In our tests such counts followed large changes of a gradient, but not always those of about 10%.", "At Sc1, Sc2 and Si, a coarser mesh of k-points may change the gradient by up to a quarter, or by 0.04 × 10²¹ V/m² where it is small.", "Where the asymmetry is near 1, Vzz's sign and axis say little."]}, "run_times": {"this_property": ["r²SCAN single point with electric field gradients (6 atoms, 3,840 k-points): 11 s on 16 vCPUs (AMD EPYC).", "r²SCAN single point with electric field gradients (6 atoms, 1,728 k-points): 18 s on 4 vCPUs (AMD EPYC).", "r²SCAN single point (6 atoms, 800 k-points): 15 s on 4 vCPUs (AMD EPYC).", "Together these used 5.1 vCPU-minutes."]}}